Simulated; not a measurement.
{"formula": "Bi13O20", "space_group": "I23", "property": "pair of antisites", "of": {"defect": "Bi and O on each other's sites", "charge": 0}, "method": {"name": "r²SCAN supercell, relaxed in a fixed cell", "program": "dft", "known_error": "It wasn't checked against measurement; in our tests larger cells changed it by up to 0.52 eV, and may change it by more where the two atoms aren't neighbours or leave their sites."}, "notes": ["Only the neutral defect was calculated, though in a crystal with a gap a charged one may cost less.", "An element's sites are numbered in the order in which the structure lists them.", "The values leave out spin–orbit coupling.", "The remaining notes are on the crystal's structure and ground state.", "r²SCAN can choose the wrong magnetic order, or give one to a crystal that really has none."], "caution": "Some of these results are doubtful; see the notes after them.", "structure": {"cell": {"a": 10.322}, "sites": [["Bi", "2a", 0, 0, 0], ["Bi", "24f", 0.016, 0.1772, 0.6789], ["O", "8c", 0.1187, 0.1187, 0.1187], ["O", "8c", 0.3133, 0.3133, 0.3133], ["O", "24f", 0.0091, 0.3665, 0.2584]], "relaxed_in": "r²SCAN", "starting_structure": "a calculated one from the Materials Project"}, "values": {"energy_to_exchange_two_nearby_atoms_eV": null}, "ground_state": {"method": "r²SCAN", "program": "dft", "energy_above_hull_meV_per_atom": 24, "magnetic_order": "ferromagnetic", "kind_of_order_is_decided_in_this_method": false}, "notes_on_the_results": {"notes": ["Another defect let the crystal relax to a form that is 3 meV per atom lower, so the crystal is unstable at 0 K, and these numbers are for the undistorted form.", "Its energy isn't settled. A pair that lies 0.38 eV above the cheapest fails a check. Of the 23 atoms over 5.1 Å away, it moves 8 by more than the 0.5 Å that is allowed. The largest such move is O's 1.41 Å, so the supercell may be too small for it, or the crystal unstable. In a supercell of 66 atoms that repeats every 10.3 Å, the calculation gave 3.58 eV for the exchange of Bi2–O1 (3.85 Å). The cell's net moment changed by −2.00 μB. A lone swap's energy in this crystal may be very different, so nothing here counts as a value. A learned potential (PET-OMat) gave DFT its first guess. Bi2–O3 (2.23 Å), Bi1–O1 (2.12 Å), Bi2–O3 (2.07 Å), Bi2–O2 (2.24 Å), Bi2–O1 (2.58 Å), Bi2–O3 (2.57 Å), Bi2–O1 (4.36 Å) and Bi2–O2 (3.68 Å) don't count, since on relaxing one of the two atoms goes back to its own site. But the exchange of Bi1–O1 (2.12 Å) then leaves another defect, with an atom of O 1.5 Å from the nearest O site. That takes only about 0.5 eV, on the relaxation's k-points and with no further check, so the crystal may disorder more easily than its swap suggests.", "The remaining notes are on the crystal's structure and ground state.", "The magnetic order is undecided, since the lowest states are too close to rank with confidence.", "The gap depends on the order: in r²SCAN and on the same k-points, another state, with opposed spins and no net moment, has a gap that is 0.06 eV wider.", "Where a spin is spread over several atoms, as here, the gap in r²SCAN was typically about half of HSE06's in our tests."]}, "run_times": {"this_property": ["The learned potential PET-OMat, relaxations of a supercell with an antisite pair, 2 runs (66 atoms): 75 s (5 defect positions) and 98 s (7 defect positions) on 16 vCPUs (Intel Xeon).", "r²SCAN relaxation in a fixed cell, 23 runs (66 atoms, 3×3×3 k-mesh, spin-polarised): from 2.7 min (10 steps) to 24 min (37 steps) on 16 vCPUs (AMD EPYC), summing to 3.9 h.", "r²SCAN single point, 3 runs (54 k-points): from 21 s (33 atoms, spin-polarised) to 1.9 min (66 atoms) on 16 vCPUs (AMD EPYC), summing to 3.9 min.", "Together these used 64 vCPU-hours.", "Its runs, timed or not, include those on the perfect crystal."]}}